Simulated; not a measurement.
{"formula": "BaSi7N10", "space_group": "Pc", "property": "point defect", "of": {"defect": "Pr on Ba's site"}, "method": {"name": "r²SCAN supercell at one k-point, searched from several starting structures in PBEsol, relaxed in VASP, given its energies by single points in our DFT code, corrected for its size, and set against HSE06's band edges, with the 4f electrons of Pr held in the core, as many as Pr³⁺ has", "program": "VASP 6.6.1 for the supercells' structures, with our DFT code for their energies, our DFT code for the band edges and the permittivity, and pydefect 0.10.1 for the correction", "known_error": "This sort of defect wasn't checked systematically, but donors' levels deeper than 0.1 eV were 0.4 eV from measured ones on average, and anion vacancies' 0.6 eV; any level at which the 4f shell of Pr gains or loses an electron is missing, and so is any charge that needs one; formation energies were 0.5 eV off for Schottky and Frenkel pairs, nearly all in halides, and a like calculation of neutral oxygen vacancies was 0.8 eV off. All those tests but the oxygen vacancies' had VASP's energies for the supercells, and not our DFT code's. The cells weren't relaxed again in our DFT code, which would usually change the energies only slightly. A capture's relaxation and emission peak are more sensitive to that."}, "notes": ["Charges from +1 to −3 were calculated, in a supercell of 72 atoms whose images lie 9.6 Å apart. There, at one mean-value k-point, away from Γ, VASP relaxed 19 defect structures with PBEsol, and then, with r²SCAN, the best at each charge that the defect held. A relaxation stops, often at its first step in the second functional, once it is predicted to gain under 4 meV more in the first or 8 meV in the second, and that gain is counted. One that runs out of steps may have up to 50 meV left. The size correction (after Kumagai and Oba) uses a static permittivity of 10.6 to 13.8 by axis.", "The 4f electrons of Pr are held in the core, so any band edge, level or trapping that they would bring is left out.", "The remaining notes are on the crystal's structure and ground state.", "The gap in r²SCAN is typically 20 to 30% too narrow, by our tests."], "caution": "Some of these results are doubtful; see the notes after them.", "structure": {"cell": {"a": 6.873, "b": 6.718, "c": 9.626, "beta": 106.22}, "sites": [["Ba", "2a", 0.0003, 0.0947, 0.0009], ["Si", "2a", 0.1103, 0.3759, 0.3648], ["Si", "2a", 0.2932, 0.3655, 0.6798], ["Si", "2a", 0.4202, 0.0269, 0.3442], ["Si", "2a", 0.476, 0.3713, 0.9851], ["Si", "2a", 0.603, 0.0276, 0.6563], ["Si", "2a", 0.6635, 0.3814, 0.2888], ["Si", "2a", 0.8508, 0.3939, 0.5996], ["N", "2a", 0.0718, 0.3885, 0.5407], ["N", "2a", 0.2154, 0.159, 0.3417], ["N", "2a", 0.2559, 0.4156, 0.8487], ["N", "2a", 0.3913, 0.1324, 0.6963], ["N", "2a", 0.4616, 0.4629, 0.1487], ["N", "2a", 0.5137, 0.1171, 0.0003], ["N", "2a", 0.6379, 0.1307, 0.307], ["N", "2a", 0.6744, 0.4996, 0.9486], ["N", "2a", 0.8009, 0.1678, 0.6546], ["N", "2a", 0.881, 0.4223, 0.2352]], "relaxed_in": "r²SCAN", "starting_structure": "a calculated one from the Materials Project"}, "values": {"host_band_gap_eV": 5.27, "stable_charges": [1, 0, -1, -2, -3], "transition_levels": [{"charges": "+1/0", "above_valence_band_eV": 3.92, "below_conduction_band_eV": 1.36}, {"charges": "0/-1", "above_valence_band_eV": 4.54, "below_conduction_band_eV": 0.73}, {"charges": "-1/-2", "above_valence_band_eV": 4.64, "below_conduction_band_eV": 0.64}, {"charges": "-2/-3", "above_valence_band_eV": 4.8, "below_conduction_band_eV": 0.47}], "formation_energy_with_fermi_level_at_valence_band_top_eV": {"+1": -1.59, "0": 2.33, "-1": 6.87, "-2": 11.51, "-3": 16.31}, "formation_energy_with_fermi_level_in_mid_gap_eV": 1.05, "growth_for_these_energies": {"favours_the_defect": "most", "chemical_potentials_from_elements_at_0_K_eV": {"Pr": -1.88, "Ba": -1.83}, "in_equilibrium_with": ["solid Si₃N₄ from the Materials Project", "solid BaSi₆N₈ from the Materials Project", "solid PrSi₃N₅ from the Materials Project"]}, "unpaired_electrons_outside_4f_shells": {"+1": 0, "0": 1, "-1": 0, "-2": 1, "-3": 0}, "capture_of_a_carrier": {"charge_before": 0, "captures": "hole", "zero_phonon_line_eV": 3.92, "relaxation_energy_eV": 0.91, "mean_phonon_energy_meV": 66, "huang_rhys_factor": null, "classical_barrier_to_nonradiative_capture_eV": 2.47, "emission_peak_if_radiative_eV": 3.0, "emission_width_at_300_K_eV": 0.62}}, "ground_state": {"method": "r²SCAN", "program": "our DFT code", "energy_above_hull_meV_per_atom": 0, "magnetic_order": "none"}, "notes_on_the_results": {"notes": ["Aligned by the mean electrostatic potential, HSE06's valence-band top lies 0.64 eV below r²SCAN's, and its conduction-band bottom 0.17 eV above r²SCAN's, whose gap is 4.46 eV with the supercell's settings. Unless it is said below, a deep level stays put while those edges move, so its depth changes by that edge's shift.", "The formation energies and levels are from single points in our DFT code with r²SCAN, at the same k-point, on the structures that VASP relaxed: the perfect cell's and the defect's at charges of +1, 0, −1, −2 and −3. The elements' energies are our DFT code's too, as the chemical potentials are. The structures, the spins, the orbitals that decide which states count and the relaxation that follows a capture are VASP's. So are r²SCAN's own gap and band edges above, and the energy by which the perfect crystal traps a carrier, which therefore compares only roughly with the energies here. Our DFT code holds the 4f electrons of Pr in the core too, with an f projector that was set by agreement with VASP.", "At a charge of +1, it has 7 N at 2.49 to 3.54 Å, where Ba had 12 N at 2.88 to 3.51 Å (of which 5 N are now 3.62 to 3.99 Å away), and lies 0.6 Å off the site. At a charge of 0, with one unpaired electron and 78% of the atoms' spin on one Pr, it has 7 N at 2.58 to 3.34 Å and 1 Si at 3.07 Å, where Ba had 12 N at 2.88 to 3.51 Å (of which 5 N are now 3.59 to 4.07 Å away), and lies 0.6 Å off the site. At a charge of −1, it has 7 N at 2.53 to 3.40 Å and 1 Si at 2.87 Å, where Ba had 12 N at 2.88 to 3.51 Å (of which 5 N are now 3.64 to 4.13 Å away), and lies 0.7 Å off the site. At a charge of −2, with one unpaired electron and 74% of the atoms' spin on one Pr, it has 7 N at 2.40 to 3.66 Å, where Ba had 12 N at 2.88 to 3.51 Å (of which 5 N are now 3.56 to 4.14 Å away), and lies 0.8 Å off the site, and one Si atom has moved 0.7 Å away from the defect's site. At a charge of −3, it has 7 N at 2.45 to 3.65 Å and 1 Si at 2.89 Å, where Ba had 12 N at 2.88 to 3.51 Å (of which 5 N are now 3.59 to 4.16 Å away), and lies 0.8 Å off the site.", "At a charge of 0 the defect can capture a hole from the valence-band top, which frees 3.92 eV. The atoms then move, by 8.8 amu^½ Å in mass-weighted distance, and give 0.91 eV to phonons, so the emission peaks at 3.00 eV. Of that relaxation, 0.30 eV is the correction for the cell's size, mostly for the ions' polarisation beyond it. The motion and its forces are only those within the cell. By the forces that set off that motion, the phonons' mean energy is 66 meV, and so the Huang–Rhys factor is 14. That makes the band 0.58 eV wide at half its height in the cold, and 0.62 eV at 300 K. The two states' parabolas cross 2.5 eV up, which is the classical barrier to capture without light. Any error in HSE06's gap passes into these energies. Stiff modes rule the phonons' mean energy, and far softer ones the atoms' motion, so that Huang–Rhys factor can't be trusted. This isn't the light of a transition within Pr's own d or f shells, which wasn't calculated. The hole is taken from its band's edge, though by this method it first traps itself in this crystal, by 0.48 eV, which would lower the zero-phonon line by as much. In our tests in GaN, this method's emission peaks were 0.15 to 0.9 eV too low.", "N₂ is taken as no richer than at 1000 K and 1 bar, and all else is at 0 K. With the Fermi level less than 1.59 eV above the valence-band top its energy is below zero, so it would form until it had pushed the Fermi level back.", "By this method, the last electron at a charge of −3 is bound hardly more deeply, if at all, than one that traps itself in the perfect crystal, which gains perhaps 0.46 eV with its self-interaction avoided. So it may belong or pass to the host, and that charge may not be stable. The charges −1 and −2 are stable by 0.08 eV at most, which is within this method's error, so they may not all be stable. Only the nearest neighbours are listed, so longer bonds may be left out. HSE06 often makes so wide a gap too narrow, by a few tenths of an eV or, in the widest, by over 2 eV, so levels may lie further from one edge or both than is given, and one just inside the true gap may be missed. The edges' error also passes into the formation energies of charged states, and of those with a shallow or localised carrier."]}, "run_times": {"this_property": ["Our DFT code, r²SCAN single point, 2 runs: 26 s (36 atoms, 24 k-points) and 28 s (72 atoms, 1 k-point) on 4 vCPUs.", "Our DFT code, r²SCAN single point, 5 runs (72 atoms, 1 k-point): from 22 s (charged cell) to 39 s (spin-polarised, charged cell) on 16 vCPUs (Intel Xeon), summing to 2.5 min.", "Our DFT code, HSE06 single point with band energies (36 atoms, 12 k-points, bands at 1 k-point): 98 s on 16 vCPUs (AMD EPYC).", "Our DFT code, r²SCAN single point with band energies (36 atoms, 48 k-points, bands at 4 k-points): 15 s on 16 vCPUs (AMD EPYC).", "Our DFT code, r²SCAN DFPT Γ-point phonons, permittivity and Born charges with their ground state (36 atoms, 24 k-points, further k-points of its own for the field's response): 1.8 min on 16 vCPUs (AMD EPYC).", "pydefect, finite-size charge corrections, 22 runs: 2 to 3 s each on 4 vCPUs (AMD EPYC), summing to 60 s.", "Its runs, timed or not, include those on the perfect crystal, and any on an element, but not those behind its hull of competing phases."]}}